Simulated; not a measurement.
{"material": "amorphous Zr₆₇Ta₃₃ oxide", "nominal_atomic_percent": {"O": 68.4, "Ta": 10.43, "Zr": 21.17}, "how_its_cells_were_made": "The learned potential PET-MAD-S 1.6 cooled 6 melts of about 99 atoms (starting temperature 4300 to 4500 K) at 95 to 98 K/ps, with its pressure corrected to DFT's, to 45% of their starting temperature, and then to 300 K in a few ps. VASP, in r²SCAN+rVV10 without spin, then relaxed each glass's atoms and volume at 0 K. Springs kept the hot anions from pairing. So fast a quench leaves more disorder than a real glass has, and the composition may really crystallise or unmix.", "cell": "Number 5 of 6. One cell's values scatter about the glass's.", "atoms_in_the_cell": {"O": 70, "Ta": 12, "Zr": 20}, "structure": {"method": "A learned potential's quench, last relaxed in r²SCAN+rVV10 by our DFT code.", "cubic_cell_side_angstrom": 10.991, "positions_angstrom": {"O": [[6.85, 3.9, 5.55], [5.85, 9.11, 6.3], [1.52, 8.99, 6.52], [0.34, 0.34, 0.55], [0.77, 5.83, 0.95], [0.85, 2.83, 5.4], [6.06, 6.33, 2.33], [9.35, 10.16, 1.38], [7.63, 3.34, 9.78], [2.0, 2.14, 2.41], [10.47, 9.08, 3.87], [3.49, 4.83, 1.62], [2.85, 7.63, 4.74], [8.57, 10.38, 5.51], [0.05, 3.88, 2.73], [1.93, 7.18, 9.58], [9.97, 7.64, 9.0], [8.18, 6.12, 7.91], [9.1, 5.2, 4.09], [0.2, 0.56, 6.26], [5.16, 6.08, 5.35], [9.37, 6.26, 0.1], [8.97, 0.59, 9.68], [0.18, 5.31, 9.04], [5.5, 5.52, 8.16], [7.73, 9.9, 3.27], [0.19, 8.55, 0.35], [2.27, 1.62, 8.07], [1.54, 8.2, 2.62], [4.03, 4.83, 10.07], [9.22, 2.31, 4.75], [4.49, 7.21, 10.51], [4.11, 0.71, 10.22], [5.47, 3.72, 3.47], [2.41, 4.88, 4.13], [4.17, 3.71, 6.19], [2.66, 5.04, 7.94], [9.96, 7.72, 6.02], [5.51, 2.61, 8.7], [0.47, 10.24, 8.84], [5.11, 1.14, 6.4], [7.8, 4.53, 2.18], [10.65, 0.74, 3.21], [8.37, 8.74, 10.63], [3.74, 7.26, 1.99], [4.48, 9.59, 4.07], [9.61, 3.4, 0.73], [6.18, 9.48, 1.02], [8.11, 1.56, 7.27], [0.94, 6.04, 6.05], [3.68, 2.09, 4.24], [5.69, 3.9, 0.59], [7.46, 7.01, 5.23], [0.23, 6.33, 3.51], [6.69, 8.03, 8.68], [3.65, 9.94, 1.16], [2.02, 10.49, 3.19], [8.55, 7.49, 2.57], [6.3, 0.09, 8.44], [9.96, 4.34, 6.52], [6.83, 1.18, 4.68], [2.7, 0.04, 5.65], [3.96, 7.37, 7.3], [6.72, 1.16, 10.94], [6.73, 5.91, 10.52], [10.76, 2.58, 8.46], [3.41, 10.17, 7.86], [4.96, 1.33, 1.94], [1.45, 3.09, 10.8], [8.06, 1.55, 2.27]], "Ta": [[8.68, 0.82, 3.83], [0.18, 6.83, 10.42], [3.56, 6.48, 8.99], [7.99, 7.09, 9.59], [4.97, 5.95, 0.93], [3.34, 9.04, 2.73], [1.48, 10.74, 7.37], [5.82, 4.27, 9.55], [7.91, 8.98, 1.58], [5.42, 2.72, 5.19], [7.45, 1.46, 9.1], [5.16, 0.11, 0.62]], "Zr": [[3.72, 9.17, 5.96], [1.38, 3.51, 8.92], [10.13, 10.08, 10.31], [6.99, 5.27, 4.04], [6.8, 10.95, 6.37], [4.18, 1.01, 8.25], [0.31, 2.31, 1.24], [10.03, 2.26, 6.65], [9.69, 5.3, 2.02], [3.87, 2.96, 2.41], [6.23, 7.04, 6.87], [7.64, 2.99, 0.96], [3.3, 5.5, 5.88], [0.77, 7.86, 4.94], [0.33, 9.92, 2.17], [8.66, 8.5, 4.59], [10.21, 6.15, 7.38], [2.07, 6.1, 2.52], [0.04, 4.56, 4.69], [1.75, 1.28, 4.38]]}}, "density": {"method": "The volume that VASP's r²SCAN+rVV10 gave after the learned potential's quench.", "known_error": "It was 4% from the measured density (root mean square) in 45 oxide glasses and dense films.", "g_per_cm3": 6.4}, "thermal_conductivity": {"method": "Calculated by the harmonic theory of Allen and Feldman, in r²SCAN+rVV10 without spin, by our plane-wave PAW DFT code. That relaxed the cell's atoms again at its volume, to 0.003 eV/Å, and found its force constants by perturbation theory, at 500 eV and Γ. They were interpolated to 4×4×4 wavevectors, with the long-ranged forces of the Born charges. A mode's diffusivity sums its couplings to the others by the heat flux, and we gave that sum's delta function a Gaussian's standard deviation of 1.1 meV, which is four spacings of the lower half of the modes. The modes have Bose–Einstein statistics, and the structure is frozen at every temperature. Anharmonicity, the long free paths of sound waves, any electrons' heat and a film's interfaces are left out.", "known_error": "It usually reads low, and it failed its check on films. For about 55 bulk oxide glasses at room temperature, it gave a median 0.8 of the measured value, and 0.65 to 1.1 for eight in ten. About a quarter of those were measured as diffusivities, which we multiplied by our own heat capacities. For 19 oxide and nitride films the median was 0.8 too, but that range was 0.5 to 1.6, and it predicted the changes between one laboratory's films no better than assuming none. In–Zn and In–Ga–Zn oxides read 0.45 to 0.75, and no oxide of Hf or Zr could be checked. Other temperatures are nearly unchecked, and the cold values can be much lower still, as Si₃N₄'s was at 100 K.", "at_300_k_w_per_m_k": 0.84, "along_x_y_and_z_at_300_k_w_per_m_k": [0.83, 0.804, 0.885], "by_temperature_w_per_m_k": {"100 K": 0.399, "150 K": 0.562, "200 K": 0.685, "250 K": 0.775, "300 K": 0.84, "400 K": 0.922, "500 K": 0.969, "600 K": 0.997}}, "dielectric_response": {"method": "Perturbation theory in r²SCAN+rVV10 by our DFT code, on a shifted 2×2×2 mesh, with the ions' part from the harmonic modes at Γ. One soft mode can dominate that part in a cell.", "known_error": "These weren't themselves checked against measurements. In 356 oxide cells both constants were a median 2% above those of a method in VASP, whose static constant erred by about 25% against measured oxides. That one was 1.6 to 1.8 times too high for five of nine films with much La or Zr, and only 0.4 to 0.6 of the four highest measured constants, those of Nb₂O₅, SrTa₂O₆, LaLuO₃ and a bismuth borate.", "electronic_dielectric_constant": 4.51, "static_dielectric_constant": 22.4, "mean_born_charges_e": {"O": -2.53, "Ta": 5.96, "Zr": 5.29}}, "run_times": ["r²SCAN+rVV10 relaxation, perturbation theory with a field and Allen–Feldman sums in our DFT code (102 atoms): 539 s on 16 vCPUs (AMD EPYC)."]}